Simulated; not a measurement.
{"fragment": "CH3C(C)(CH2)NH2", "formula": "C4H7N", "face": "Pt(111)", "about": "Part of a network of reactions for the thermal atomic layer deposition of Pt on itself. The slab was cut from the crystal at rev-vdW-DF2's lattice (a = 3.954 Å), and is 6.8 Å thick, with its lowest 50% of atoms held. In rev-vdW-DF2's tests of this slab with Cl, CO and an adatom, a finer k-mesh than the energies' moved an energy of adsorption by up to 0.02 eV (1.5%), a wider cell (where the site was the same) by 0.03 eV (1.7%), and more held layers by 0.04 eV (2.7%), where the percentages are of those energies' mean size.", "method": "Plane-wave PAW DFT. rev-vdW-DF2 made the structures and vibrations, from starts that learned potentials proposed, and r²SCAN+rVV10, optB88-vdW and RPBE are single points on those structures. optB88-vdW is close kin to rev-vdW-DF2, so their agreement shows little, and RPBE has no dispersion, so it binds large fragments too weakly. A star marks what is adsorbed. Each fragment is alone in its cell on a clean face, where a film that grows is crowded and rough. Energies are electronic, with no zero-point energy unless they say so. The slab is Pt76, with its lowest 38 atoms held, in a cell of 1.29 nm² by 25 Å, with a dipole correction. Its k-mesh is 2×2 shifted for structures and 3×3 shifted for energies, which are extrapolated from a Gaussian smearing of 0.2 eV. Each energy had a search for lower electronic states. rev-vdW-DF2's also tested for a magnet, and the other methods have spin only where it found one. Free molecules and solids were relaxed in rev-vdW-DF2 too, in cells and meshes of their own, and each method has one cutoff for them and the slab. Atoms count as bonded within 1.22 times the sum of their covalent radii plus 0.1 Å, and hollows of different stacking aren't told apart. Wavenumbers are with the slab held still, so by the reduced mass the stretch of a bond to one of its atoms is too low, by up to about half where that atom is much the lighter.", "search": "The learned potential PET-MAD relaxed 112 starts, which were made by docking it at random sites. It then tried 96 changes to the lowest. Another learned potential relaxed 144 more starts. DFT relaxed 5 of the proposed structures.", "known_errors": ["Against 9 binding energies of H, O and small molecules on Ru, Rh and Ir, derived from measurements, the mean absolute error was 0.33 eV (29% of the mean size) in rev-vdW-DF2, 0.49 (43%) in r²SCAN+rVV10, 0.33 (29%) in optB88-vdW and 0.29 (25%) in RPBE. In rev-vdW-DF2, all of them were too strong. RPBE's error is mostly that of NH₃ and two alkanes, which it binds too weakly or not at all. In rev-vdW-DF2, 7 differences between them of over 0.2 eV (0.61 on average) were 25% off, and 100% had the right sign. So rev-vdW-DF2 missed our pass mark (0.2 eV and 25%, with differences under 50% off and 85% right in sign). Trends between faces are barely tested. No measured case had a halogen, a precursor or a large ligand, or was on Mo or a compound.", "A random 75 early fragments were searched again, about three times as hard and from another seed. In rev-vdW-DF2 that found a state over 0.1 eV lower (3% of a mean formation energy) in 6 of them, by at most 0.8 eV. The larger ones among them had had about 50 to 65 starts on PET-MAD, where later ones have 112."], "first_starts_that_became_something_else_on_PET-MAD": {"cyclo[C(CH3)(NH2)CCH2]*": 9, "cyclo[C(CH2)(CH3)CNH2]*": 2, "CH3C(NH2)CH2C*": 1}, "formation_energy_eV": {"reaction": "4 CH4(g) + NH3(g) → CH3C(C)(CH2)NH2* + 6 H2(g)", "rev-vdW-DF2": 3.17, "r²SCAN+rVV10": 3.32, "optB88-vdW": 3.28, "RPBE": 5.21, "range": "2.04 eV, 54% of their mean size (0.15 eV without RPBE)", "signs": "agree"}, "in_rev-vdW-DF2": {"bonded": "C to 3 Pt; C to 1 Pt; N to 1 Pt", "bonds_to_the_slab_Å": {"C1–Pt(s)": [1.95, 2.01, 2.08], "C3–Pt(s)": [2.1], "N10–Pt(s)": [2.21]}, "own_bonds_Å": {"C1–C2": 1.54, "C2–C3": 1.52, "C2–C6": 1.52, "C2–N10": 1.52}, "bader_charge_e": 0.03, "bader_charges_e": {"C1": -0.24, "C2": 0.31, "C3": -0.07, "C6": 0.02, "N10": -0.9}, "work_function_eV": {"clean": 5.95, "with_it": 4.73}, "d_band_centre_of_the_bonded_atoms_when_clean_eV": -2.18, "largest_move_of_a_slab_atom_Å": 0.29, "wavenumbers_cm-1": "133 135 151 235 239 313 370 419 495 499 592 616 668 746 768 887 904 973 1009 1021 1057 1128 1186 1246 1353 1400 1425 1438 1549 2934 2971 3006 3021 3055 3314 3396", "poses_and_their_eV_above_it_on_the_structures_mesh": [["C to 3 Pt; C to 1 Pt; N to 1 Pt", 0.0], ["C to 3 Pt; C to 1 Pt", 0.01], ["C to 3 Pt; C to 1 Pt; N to 1 Pt", 0.06], ["C to 3 Pt; C to 1 Pt; N to 1 Pt", 0.11], ["C to 3 Pt; C to 1 Pt", 0.14]], "structure_Å": "C1 0.00 0.00 1.10; C2 -0.78 0.26 2.40; C3 -0.93 1.76 2.22; H4 -1.88 2.20 2.56; H5 -0.06 2.32 2.60; C6 -0.15 -0.26 3.68; H7 -0.05 -1.35 3.64; H8 0.86 0.17 3.79; H9 -0.75 0.03 4.56; N10 -2.17 -0.34 2.19; H11 -2.15 -1.34 2.39; H12 -2.83 0.11 2.84; Pt(s) -0.42 -1.53 -0.03; Pt(s) 1.79 0.31 0.25; Pt(s) -0.80 1.65 0.13; Pt(s) -2.96 -0.21 0.13"}, "run_times": ["a search for a fragment's poses with the learned potential PET-MAD (88 atoms): 403 s on 16 vCPUs (AMD EPYC).", "relaxations with a learned potential, and not DFT (88 atoms): 21 s on one shared H100.", "rev-vdW-DF2 relaxation of a slab, 6 runs (76 to 88 atoms): 85 to 405 s each on 16 vCPUs (AMD EPYC, Intel Xeon).", "rev-vdW-DF2 single point on a slab, with a search for lower electronic states, 4 runs (76 to 88 atoms): 26 to 1,114 s each on 16 vCPUs (AMD EPYC, Intel Xeon).", "r²SCAN+rVV10 single point on a slab, with a search for lower electronic states, 2 runs (76 to 88 atoms): 201 to 239 s each on 16 vCPUs (AMD EPYC).", "optB88-vdW single point on a slab, with a search for lower electronic states, 2 runs (76 to 88 atoms): 106 to 124 s each on 16 vCPUs (AMD EPYC).", "RPBE single point on a slab, with a search for lower electronic states, 2 runs (76 to 88 atoms): 84 to 88 s each on 16 vCPUs (AMD EPYC, Intel Xeon).", "rev-vdW-DF2 force constants of an adsorbate by finite differences in the DFT code, 2 runs (88 atoms): 924 to 992 s each on 16 vCPUs (AMD EPYC, Intel Xeon)."]}